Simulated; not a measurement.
{"formula": "Ag2ZnF5", "space_group": "Cc", "property": "magnetic ground state among collinear orders", "method": {"name": "r²SCAN", "program": "dft", "known_error": "On insulators without a U in our tests, it told rightly whether a magnet has a net moment or is an antiferromagnet in 124 of 135, missed measured ordered moments by 0.4 μB on average, and gave an order to 9 of 22 that really have none. Its competing phases and elements may have used one too. Put on one zero, their energies agreed within 0.13 meV per atom in nine of ten, but about one magnetic run in fifty ended in another state."}, "notes": ["The moments are spins alone, and a site's is that within a sphere whose radius is about 0.4 of its atom's shortest bond.", "A label such as Ag1 counts that element's sites, in the structure's order."], "caution": "Some of these results are doubtful; see the notes after them.", "values": {"magnetic_order": "ferromagnetic", "kind_of_order_is_decided_in_this_method": false, "net_moment_μB_per_formula_unit": 1.0, "magnetisation_T": 0.11, "site_moments_μB": {"Ag1": 0.32, "Ag2": 0.28, "F1": 0.14, "F2": 0.07, "F4": 0.04, "F5": 0.06}, "list_of_orders": [{"order": "parallel spins", "energy_meV_per_magnetic_atom": 0}, {"order": "spins opposed in all of the Ag1–Ag2 pairs at 3.43 Å and none at 3.58 Å", "energy_meV_per_magnetic_atom": 0.4}, {"order": "spins opposed in half of the Ag1–Ag2 pairs at 3.43 Å and none at 3.58 Å", "energy_meV_per_magnetic_atom": 1.8}, {"order": "spins opposed in none of the Ag1–Ag2 pairs at 3.43 Å and all at 3.58 Å", "energy_meV_per_magnetic_atom": 2.2}]}, "structure": {"cell": {"a": 11.862, "b": 5.494, "c": 7.433, "beta": 116.28}, "sites": [["Ag", "4a", 0, 0.0047, 0], ["Ag", "4a", 0.18, 0.4784, 0.8236], ["Zn", "4a", 0.3155, 0.0116, 0.1145], ["F", "4a", 0.1269, 0.1952, 0.4358], ["F", "4a", 0.1946, 0.2744, 0.0996], ["F", "4a", 0.2946, 0.131, 0.845], ["F", "4a", 0.3782, 0.3048, 0.5863], ["F", "4a", 0.4706, 0.2189, 0.2335]], "relaxed_in": "r²SCAN", "starting_structure": "a calculated one from the Alexandria database"}, "ground_state": {"method": "r²SCAN", "program": "dft", "energy_above_hull_meV_per_atom": 39}, "notes_on_the_results": {"notes": ["By their coarse meshes of k-points, the list's energies can be several meV off.", "The magnetic order is undecided, since the lowest states are too close to rank with confidence. One of them has opposed spins and no net moment, and the values are for another. The pairs that F bridges at over 140° are Ag–F–Ag at 4.14 Å (152°).", "This is the lowest state found from 12 collinear starts. The list's distances and energies, per Ag, are from rougher runs with fewer k-points, on the structure relaxed from parallel spins. With the full k-points, and relaxed only where that promised a gain, the best other state lies 0.4 meV per Ag higher. In the rougher runs, an opposed order at +1.8 meV per Ag has a gap in r²SCAN that is 0.07 eV wider than parallel spins'. The list leaves out further states, from +2.4 up.", "Without a U, the gap in r²SCAN of a compound with moments on an open d shell can be several times too narrow."]}}